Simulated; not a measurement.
{"formula": "NbOF3", "space_group": "Cmcm", "property": "point defect", "of": {"defect": "F vacancy", "site": ["F", "8g", 0.224, 0.2902, 0.25]}, "method": {"name": "r²SCAN+rVV10 supercell at one k-point, searched from several starting structures in PBEsol, relaxed in VASP, given its energies by single points in our DFT code, corrected for its size, and set against HSE06's band edges", "program": "VASP 6.6.1 for the supercells' structures, with our DFT code for their energies, our DFT code for the band edges and the permittivity, and pydefect 0.10.1 for the correction", "known_error": "Seven anion vacancies' levels were 0.6 eV from measured ones on average; formation energies were 0.5 eV off for Schottky and Frenkel pairs, nearly all in halides, and a like calculation of neutral oxygen vacancies was 0.8 eV off. All those tests but the oxygen vacancies' had VASP's energies for the supercells, and not our DFT code's. The cells weren't relaxed again in our DFT code, which would usually change the energies only slightly."}, "notes": ["In such a compound of Nb, HSE06's gap may be too wide as well as too narrow, and the levels' depths err with it. The edges' error also passes into the formation energies of charged states, and of those with a shallow or localised carrier.", "The remaining notes are on the crystal's structure and ground state.", "In a wide-gap oxide of Ti, V, Nb, Ta, Mo or W, the gap in r²SCAN+rVV10 is typically 0 to 15% below the measured edge of absorption, by our tests."], "values": {"host_band_gap_eV": 4.04, "stable_charges": [1, 0], "further_charges_may_be_stable": true, "transition_levels": [{"charges": "+1/0", "above_valence_band_eV": 3.88, "below_conduction_band_eV": 0.17}], "formation_energy_with_fermi_level_at_valence_band_top_eV": {"+1": -3.52, "0": 0.36}, "formation_energy_with_fermi_level_in_mid_gap_eV": -1.5, "growth_for_these_energies": {"favours_the_defect": "most", "chemical_potentials_from_elements_at_0_K_eV": {"F": -3.83}, "in_equilibrium_with": ["solid Nb₂O₂F₃ from the Materials Project"]}, "opposite_growth": {"chemical_potentials_from_elements_at_0_K_eV": {"F": -2.41}, "in_equilibrium_with": ["O₂ gas at 1000 K and 1 bar", "solid NbF₅ from the Materials Project"], "adds_to_formation_energy_eV": 1.43}, "unpaired_electrons": {"+1": 0, "0": 1}}, "structure": {"cell": {"a": 8.184, "b": 5.575, "c": 5.615}, "sites": [["Nb", "4c", 0, 0.2236, 0.25], ["O", "4a", 0, 0, 0], ["F", "4b", 0, 0.5, 0], ["F", "8g", 0.224, 0.2902, 0.25]], "relaxed_in": "r²SCAN+rVV10", "starting_structure": "a calculated one from the Open Quantum Materials Database"}, "ground_state": {"method": "r²SCAN+rVV10", "program": "our DFT code", "energy_above_hull_meV_per_atom": 0, "magnetic_order": "none"}, "notes_on_the_results": {"notes": ["Charges from +1 to −1 were calculated, in a supercell of 80 atoms whose images lie 11.1 Å apart. There, at one mean-value k-point, away from Γ, VASP relaxed five defect structures with PBEsol, and then, with r²SCAN+rVV10, the best at each charge that the defect held. A relaxation stops, often at its first step in the second functional, once it is predicted to gain under 4 meV more in the first or 8 meV in the second, and that gain is counted. One that runs out of steps may have up to 50 meV left. The size correction (after Kumagai and Oba) uses a static permittivity of 5 to 161 by axis. Of two sites it is on the one that is lowest at a charge of +1, by 0.28 eV in PBEsol. Its other charges were started only there, and on another site its levels may differ.", "Aligned by the mean electrostatic potential, HSE06's valence-band top lies 0.71 eV below r²SCAN+rVV10's, and its conduction-band bottom 0.36 eV above r²SCAN+rVV10's, whose gap is 2.98 eV with the supercell's settings. Unless it is said below, a deep level stays put while those edges move, so its depth changes by that edge's shift.", "The formation energies and levels are from single points in our DFT code with r²SCAN+rVV10, at the same k-point, on the structures that VASP relaxed: the perfect cell's and the defect's at a charge of +1, and also as the trapped electron distorts it. The elements' energies are our DFT code's too, as the chemical potentials are. The structures, the spins, the orbitals that decide which states count and the relaxation that follows a capture are VASP's. So are r²SCAN's own gap and band edges above.", "At the level (+1/0) the electron is localised on a single Nb (one with 3 F and 2 O neighbours), though it is at the point of spreading. Its energy is taken from the orbital that it fills, in the distorted cell with that orbital empty, since r²SCAN would spread it out, and moves with the conduction-band bottom from r²SCAN to HSE06. It isn't known whether the defect can turn negative, since no starting structure put a second electron into the first one's distortion.", "At a charge of +1, its nearest Nb (at first 1.87 Å away) moves about 0.45 Å outwards. At a charge of 0 the defect has the localised electron. 47% of its orbital is on one Nb, with 35% in all on three more Nb, up to 5.6 Å away. The first Nb's 3 bonds to F, of 1.84 to 2.00 Å, lengthen by between 0.00 and 0.04 Å, and its 2 bonds to O, of 1.86 Å, lengthen by 0.05 Å.", "At a charge of 0 the defect can capture a hole from the valence-band top, which frees 3.88 eV. Its luminescence isn't settled, since no structure was found in which the atoms are at rest and the carrier is still tightly trapped in the same way. The hole is taken from its band's edge, though by this method it first traps itself in this crystal, by 0.98 eV, which would lower the zero-phonon line by as much.", "F₂ and O₂ are taken as no richer than at 1000 K and 1 bar, and all else is at 0 K. With the Fermi level less than 3.52 eV above the valence-band top its energy is below zero, so it would form until it had pushed the Fermi level back."]}, "run_times": {"this_property": ["Our DFT code, r²SCAN single point, 2 runs (10 atoms): 5 s (72 k-points) and 8 s (300 k-points) on 4 vCPUs (AMD EPYC).", "Our DFT code, r²SCAN single point with band energies, 2 runs (10 atoms, 72 k-points): 7 s (bands at 4 k-points) and 9 s (bands at 92 k-points) on 4 vCPUs (AMD EPYC).", "Our DFT code, HSE06 single point (10 atoms, 48 k-points): 16 s on 16 vCPUs (AMD EPYC).", "Our DFT code, r²SCAN single point with band energies (10 atoms, 180 k-points, bands at 4 k-points): 6 s on 4 vCPUs (AMD EPYC).", "Our DFT code, r²SCAN DFPT Γ-point phonons, permittivity and Born charges with their ground state (10 atoms, 72 k-points, further k-points of its own for the field's response): 31 s on 16 vCPUs (AMD EPYC).", "pydefect, finite-size charge corrections, 9 runs: 2 to 6 s each on 4 vCPUs, summing to 26 s.", "Our DFT code, r²SCAN+rVV10 single point, 3 runs (1 k-point): from 41 s (79 atoms, charged cell) to 72 s (80 atoms) on 4 vCPUs (Intel Xeon), summing to 2.6 min.", "Our DFT code, r²SCAN+rVV10 single point with band energies, 2 runs (10 atoms, 180 k-points): 15 s (bands at 4 k-points) and 46 s (bands at 18 k-points) on 4 vCPUs (Intel Xeon).", "Its runs, timed or not, include those on the perfect crystal, and any on an element, but not those behind its hull of competing phases."]}}